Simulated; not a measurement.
{"formula": "Bi3InTe4", "space_group": "I4/mmm", "property": "orbital make-up of the electronic states", "method": {"name": "r²SCAN+rVV10, with Löwdin's projections of the states", "program": "our DFT code", "known_error": "In our tests on 61 crystals, our DFT code and VASP agreed within 0.05 eV on a centre and 1 point on a share nine times in ten, but another choice of orbitals often changes a share by 10 to 60% of itself, and typically moves a centre by 0.1 eV, or by 0.3 for an early metal's d and 0.7 for a metal's p."}, "notes": ["Our DFT code projects the states on free atoms' orbitals, made orthogonal by Löwdin's method, and our own script averages over energy, so counts and shares are approximate.", "A shell's centre is the mean energy of the middle 80% of its filled states, over all its element's atoms, and its marks are the means around their 10% and 90% points. Its count includes its share of the bonds, so a formally empty shell has one too.", "Energies are from the Fermi level, and states are counted down to −17 eV. A shell may have gaps between its marks, so its centre is a mean and needn't be a level. Weight in a distant band can pull a mark far out, and the centre too.", "Densities of states are of both spins, and are converged to about 5%, except beside narrow peaks and in dips. Those at the Fermi level are averaged over about 0.1 eV, so beside a steep edge they take in its tail.", "The rest of the states lies in shells that aren't named, such as most elements' outer s, or in no orbital, as between the atoms.", "These states are calculated without spin–orbit coupling, which would split Bi 6p, In 5p and Te 5p."], "values": {"filled_shells": {"Bi 6s": {"electrons_per_atom": 1.9, "centre_eV": -11.28, "lower_mark_eV": -13.3, "upper_mark_eV": -6.2}, "Bi 6p": {"electrons_per_atom": 2.8, "centre_eV": -3.36, "lower_mark_eV": null, "upper_mark_eV": -0.3}, "In 5s": {"electrons_per_atom": 1.7, "centre_eV": -4.35, "lower_mark_eV": -7.5, "upper_mark_eV": -0.8}, "In 5p": {"electrons_per_atom": 1.5, "centre_eV": null, "lower_mark_eV": null, "upper_mark_eV": -1.6}, "Te 5s": {"electrons_per_atom": 1.8, "centre_eV": -11.69, "lower_mark_eV": -13.3, "upper_mark_eV": -7.8}, "Te 5p": {"electrons_per_atom": 4.2, "centre_eV": -3.37, "lower_mark_eV": -6.2, "upper_mark_eV": -1.7}}, "states_at_the_fermi_level_per_eV_per_atom": 0.49, "mean_states_per_eV_per_atom_in_ranges_from_the_fermi_level": {"−1.5 to 0 eV": 0.32, "−0.3 to 0 eV": 0.5, "0 to 0.3 eV": 0.52, "0 to 1.5 eV": 0.53}, "shares_at_the_fermi_level_percent": {"Bi 6p": 65, "Te 5p": 19, "Te 5s": 6, "In 5p": 3, "In 5s": 3, "Bi 6s": 1, "the rest": 3}, "states_at_the_fermi_level_per_eV_per_atom_of_its_element": {"Bi 6s": 0.013, "Bi 6p": 0.85, "In 5s": 0.099, "In 5p": 0.14, "Te 5s": 0.059, "Te 5p": 0.19}}, "structure": {"cell": {"a": 6.448, "c": 12.633}, "sites": [["Bi", "2a", 0, 0, 0], ["Bi", "4d", 0, 0.5, 0.25], ["In", "2b", 0, 0, 0.5], ["Te", "4c", 0, 0.5, 0], ["Te", "4e", 0, 0, 0.2476]], "relaxed_in": "r²SCAN+rVV10", "starting_structure": "a calculated one from the Alexandria database"}, "ground_state": {"method": "r²SCAN+rVV10", "program": "our DFT code", "energy_above_hull_meV_per_atom": 108, "magnetic_order": "none"}, "notes_on_the_results": {"notes": ["Part of In 5p lies far down, among the s bands, which pull its lower mark down to −12.6 eV, and can pull its centre too, which comes out at −5.04 eV, so neither is given as a value.", "Part of Bi 6p lies far down, among the s bands, which pull its lower mark down to −8.3 eV, so that isn't given as a value.", "Within 1.5 eV of the Fermi level the density of states, per eV and atom and averaged over about 0.1 eV, is highest (0.60) at +0.80 eV. Within 1.5 eV of the Fermi level it is lowest (0.055) at the lower end of that range.", "The remaining notes are on the crystal's structure and ground state.", "The crystal's relaxation began in space group Pmmn with 16 atoms in the primitive cell, and ended within 0.03 Å of the higher symmetry of space group I4/mmm.", "Another structure of this formula, one from the Materials Project in space group Pm, lies 79 meV per atom below the crystal."]}, "run_times": {"this_property": ["Our DFT code, r²SCAN+rVV10 single point with density of states (8 atoms, 6×6×6 k-mesh, 12×12×12 k-mesh for the density of states): 45 s on 16 vCPUs (Intel Xeon)."]}}